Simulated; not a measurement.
{"formula": "ZrCuZn", "space_group": "P-62m", "property": "Bader charges", "method": {"name": "r²SCAN, with Bader's analysis of the density", "program": "our DFT code", "known_error": "In our tests on over 100 crystals, our DFT code's and VASP's mean charges of an element differed by 0.01 e in the median, and by about 0.3 e at most, in perchlorates, where our DFT code's match a calculation with all the electrons."}, "notes": ["Sites are numbered by element in the order of the structure's list, and are given only where an element's atoms differ by 0.05 e or more.", "A Bader charge is not an oxidation state: in a salt it's usually smaller, and in an alloy it also counts how the atoms share the space.", "Our own script averages the atoms' charges, and gives any maximum of the density on a bond between two like atoms of a non-metal or metalloid to those atoms.", "Electrons between the atoms, as in an electride, count as an atom's unless the density has a maximum there."], "structure": {"cell": {"a": 6.81, "c": 3.596}, "sites": [["Zr", "3f", 0.4088, 0, 0], ["Cu", "1a", 0, 0, 0], ["Cu", "2d", "1/3", "2/3", 0.5], ["Zn", "3g", 0.7454, 0, 0.5]], "relaxed_in": "r²SCAN", "starting_structure": "a calculated one from the Alexandria database"}, "values": {"mean_charges_e": {"Zr": 1.55, "Cu": -1.12, "Zn": -0.42}, "charges_of_unlike_sites_e": {"Cu1": -0.76, "Cu2": -1.3}, "mean_basin_volumes_Å3": {"Zr": 14.8, "Cu": 17.2, "Zn": 16.2}}, "ground_state": {"method": "r²SCAN", "program": "our DFT code", "energy_above_hull_meV_per_atom": 4, "magnetic_order": "none"}, "run_times": {"this_property": ["Our DFT code, r²SCAN single point with Bader charges (9 atoms, 896 k-points): 46 s on 4 vCPUs (AMD EPYC)."]}}